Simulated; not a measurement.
{"formula": "NaZnAs", "space_group": "P4/nmm", "property": "Seebeck coefficient against doping and temperature", "of": {"carriers": "holes"}, "method": {"name": "Boltzmann equation at a constant relaxation time, on r²SCAN's bands with spin–orbit coupling", "program": "The DFT code and BoltzTraP2 26.3.1", "known_error": "In our tests on 18 doped crystals with gaps under 1 eV in r²SCAN, it missed 76 measured coefficients by 24 μV/K in the median, and nine in ten by under 100."}, "notes": ["BoltzTraP2 interpolated the bands from 277 k-points that symmetry leaves distinct, and misses further points near the edges by about 1 meV.", "Each mass is that of one parabolic band with as many holes and the same conductivity or Seebeck coefficient. Those are of the holes alone, and count the undoped crystal's own among them.", "While one sign of carrier conducts, the coefficient depends on how the relaxation time changes with energy, and not on its length. The second set of values has scattering in proportion to the density of states, which in doped crystals missed measurements by more, nearly always falling short, and sometimes had the wrong sign.", "Doping only moves the Fermi level in the static crystal's bands, which is crude at 10²¹ per cm³. Phonon drag and polarons are left out, and whether the crystal can be so doped or so heated isn't calculated."], "caution": "Some of these results are doubtful; see the notes after them.", "values": {"net_doping_per_cm3": [1e+18, 1e+19, 1e+20, 1e+21], "seebeck_coefficient_microvolt_per_K": {"300 K": [470, 291, 160, 58], "600 K": [633, 437, 254, 101], "900 K": [440, 498, 308, 132]}, "seebeck_coefficient_with_scattering_by_density_of_states_microvolt_per_K": {"300 K": [323, 144, 60, 33], "600 K": [484, 293, 139, 70], "900 K": [30, 376, 211, 99]}, "seebeck_coefficient_by_axis_microvolt_per_K": {"a": {"300 K": [469, 291, 161, 60], "600 K": [635, 440, 257, 104], "900 K": [440, 501, 311, 134]}, "c": {"300 K": [477, 292, 142, 0], "600 K": [590, 394, 204, 25], "900 K": [452, 435, 242, 57]}}, "conductivity_over_relaxation_time_1e18_per_ohm_m_s": {"300 K": [0.067, 0.64, 5.8, 51], "600 K": [0.057, 0.56, 5.5, 49], "900 K": [0.071, 0.53, 5.2, 48]}, "conductivity_over_relaxation_time_by_axis_1e18_per_ohm_m_s": {"a": {"300 K": [0.095, 0.9, 8.1, 74], "600 K": [0.08, 0.8, 7.8, 72], "900 K": [0.1, 0.75, 7.4, 70]}, "c": {"300 K": [0.013, 0.13, 1.1, 4.9], "600 K": [0.0095, 0.094, 0.86, 4.1], "900 K": [0.0086, 0.067, 0.63, 3.5]}}, "undoped_seebeck_coefficient_microvolt_per_K": {"600 K": -224, "900 K": -151}, "undoped_seebeck_coefficient_with_scattering_by_density_of_states_microvolt_per_K": {"600 K": -532, "900 K": -429}, "undoped_seebeck_coefficient_by_axis_microvolt_per_K": {"a": {"600 K": -239, "900 K": -154}, "c": {"600 K": 241, "900 K": -81}}, "undoped_conductivity_over_relaxation_time_1e18_per_ohm_m_s": {"600 K": 0.0017, "900 K": 0.057}, "undoped_conductivity_over_relaxation_time_by_axis_1e18_per_ohm_m_s": {"a": {"600 K": 0.0025, "900 K": 0.083}, "c": {"600 K": 0.00016, "900 K": 0.0056}}, "undoped_carriers_of_each_sign_per_cm3": {"600 K": 1.1e+16, "900 K": 3.7e+17}, "fermi_level_below_the_valence_band_top_eV": {"300 K": [-0.06, 0.0, 0.09, 0.25], "600 K": [-0.21, -0.09, 0.04, 0.24], "900 K": [-0.38, -0.21, -0.02, 0.22]}, "conductivity_mass_in_electron_masses": {"300 K": [0.42, 0.44, 0.49, 0.56], "600 K": [0.5, 0.5, 0.51, 0.57], "900 K": [0.54, 0.54, 0.55, 0.59]}, "seebeck_mass_in_electron_masses": {"300 K": [0.83, 0.95, 1.4, 2.0], "600 K": [1.5, 1.5, 1.6, 1.8], "900 K": [1.6, 1.7, 1.7, 1.7]}, "highest_power_factor_over_relaxation_time_1e10_W_per_m_K2_s": {"300 K": 19, "600 K": 54, "900 K": 85}, "doping_at_that_power_factor_per_cm3": {"300 K": 4e+20, "600 K": 6e+20, "900 K": 7e+20}, "seebeck_coefficient_at_that_power_factor_microvolt_per_K": {"300 K": 87, "600 K": 131, "900 K": 154}, "with_a_coefficient_of_at_least_100_microvolt_per_K": {"highest_power_factor_over_relaxation_time_1e10_W_per_m_K2_s": {"300 K": 18}, "doping_at_that_power_factor_per_cm3": {"300 K": 3e+20}, "seebeck_coefficient_at_that_power_factor_microvolt_per_K": {"300 K": 100}}, "gap_of_these_bands_eV": 0.85}, "structure": {"origin_choice": 2, "cell": {"a": 4.141, "c": 7.053}, "sites": [["Na", "2c", 0.25, 0.25, 0.3512], ["Zn", "2a", 0.75, 0.25, 0], ["As", "2c", 0.25, 0.25, 0.7829]], "relaxed_in": "r²SCAN", "starting_structure": "a calculated one from the Materials Project"}, "ground_state": {"method": "r²SCAN", "program": "dft", "energy_above_hull_meV_per_atom": 0, "magnetic_order": "none"}, "notes_on_the_results": {"notes": ["The undoped crystal's own electrons and holes change the coefficient by 10 μV/K or more up to 10¹⁸ per cm³ at 900 K, and the second set's often at heavier doping and lower temperature too. Those values hang on the gap, and on giving electrons and holes the same relaxation time. r²SCAN usually makes a gap too narrow.", "The bands have a gap of 0.85 eV, against a gap of 0.94 eV without spin–orbit coupling.", "Within 0.3 eV of their top, the valence bands have maxima at Γ (one valley) and at Γ (one valley, 0.15 eV lower).", "The undoped values hang on the gap, and the coefficient above all on the assumption that electrons and holes have the same relaxation time. At 600 K they hold only for a perfect crystal, since a real one's defects can outnumber so few carriers. At 300 K the gap is too wide for the sums to give them.", "The values without an axis are for grains of all orientations side by side. It can conduct under 5% as well along c as it does at best, so the coefficient there is of little use, and a few carriers of the other sign can set it.", "The highest power factor is sought among the dopings of 10¹⁷ to 10²¹ per cm³ that give the coefficient the carriers' own sign, and leave the Fermi level within 0.5 eV of the gap. At 300 K its coefficient is under 100 μV/K in size, so the carriers' own conduction of heat would leave a poor thermoelectric.", "The remaining notes are on the crystal's structure and ground state.", "At its size, the gap in r²SCAN is typically 20 to 40% too narrow, by our tests, and can be under half the real one."]}, "run_times": {"this_property": ["r²SCAN+SOC single point with band energies, 4 runs (6 atoms, 150 k-points): from 8 s (bands at 42 k-points) to 13 s (bands at 119 k-points) on 16 vCPUs (AMD EPYC), summing to 40 s.", "BoltzTraP2, band interpolation and Boltzmann transport (6 atoms, 7 bands, 277 irreducible k-points): 9 s on 4 vCPUs (Intel Xeon).", "BoltzTraP2, band interpolation and search for valleys (6 atoms, 7 bands, 277 irreducible k-points): 9 s on 4 vCPUs (Intel Xeon).", "Together these used 12 vCPU-minutes."]}}